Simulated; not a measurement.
{"title": "Diffusion of Rh through Mo₃Si, by Mo vacancies", "series": ["Guests in Mo₃Si, on the Mo site", "Rh in silicides, on a metal's site"], "method": "Plane-wave PAW DFT in our DFT code, in a neutral periodic cell of the ideal crystal, of fixed size, at 0 K, with no zero-point energy or spin–orbit coupling. The learned potential PET-MAD-S 1.6 proposed starting structures, and gives none of the values. r²SCAN relaxed them with quicker settings: a 2×2×2 k-mesh, a smearing of 0.2 eV, coarser grids, larger cores for a host's late metals, and plane waves that fade out around 390 eV. r²SCAN's energies are single points at those structures, on a 5×5×5 mesh (interpolated from a coarser one) with that cutoff at 450 eV and a search for lower electronic and magnetic states, and are extrapolated from a smearing of 0.1 eV to none. PBEsol, RPBE and optB86b-vdW gave single points on the coarse mesh, with spin only where r²SCAN has moments and with those structures stretched to each one's own lattice, and take r²SCAN's correction for the mesh.", "search": "The potential found 8 forms and tried 55 paths between them. r²SCAN then made 9 relaxations, screened the saddles that could matter by single points, and made 3 climbing-image elastic bands, from bent starts. No saddle's vibrations were calculated. The search allows one vacancy, within 4.6 Å of the guest, and at most one host atom on a wrong site, so it leaves out clusters of vacancies. This is diffusion through the perfect lattice, while in a real film grain boundaries are often much faster.", "definitions": "The migration barrier is the highest saddle of the lowest path found on which the guest can travel without end, over the defect's lowest form. The pair has to travel as a whole, so the vacancy must also get round the guest, or leave it and come back. A binding energy is positive where the two attract. The activation energies are the highest saddle over the lone guest on its site, with and without the cost of making the vacancy, and hold at low temperature while few guests are paired. But where a vacancy costs less than the binding energy, most guests on these sites are paired in equilibrium, so the one with equilibrium vacancies counts from the pair, and equals the migration barrier. Clusters aren't allowed for. A guest that prefers another sort of site has to pay that difference too. A removed host atom goes to a reservoir at either of two limits. Each is where the host meets that pure element (body-centred cubic Mo; diamond-cubic Si) or, if that comes first, where the other element's vacancies cost nothing. Each method has its own limits, which are named as in r²SCAN. These are outer bounds, which ignore antisites, the host's other compounds and any that the guest would form. A relaxation volume is by how much the defect would swell a free crystal, and directions are on the conventional cell's three axes.", "known_errors": "Against measurements, the main method's activation energies with equilibrium vacancies, taken at a pure element's chemical potential or midway between the two and not at these records' narrower limits, were 51% off on average (2.25 eV, and at worst 101% too high, for Mo in MoSi₂) for 10 cases in TiC, ZrC, NbC, NiAl, MoSi₂, TiSi₂, CoSi₂ and TiN, and 9 were too high. That misses our mark for the values. The other functionals erred alike. The cell's size and the search's limits explain a part. The rest, which wasn't tested, is probably that real samples are off stoichiometry, and diffuse by clusters of defects or along boundaries. So diffusion in a real film may be many decades faster. The barrier wasn't checked apart from the other terms. In tests, a final mesh 1.6 times as dense moved 9 barriers by 0.01 eV on average (0.4% of their size, and 0.03 eV at most), and 21 vacancies' formation energies by 0.03 eV on average (1.4% of their size, and 0.13 eV at most). Cells of twice the size moved 14 barriers by 0.09 eV on average (3.0% of their size, and 0.39 eV at most), and 12 vacancies' formation energies by 0.07 eV on average (2.3% of their size, and 0.29 eV at most). VASP in our DFT code's place moved 7 barriers by 0.01 eV on average (0.3% of their size, and 0.02 eV at most), and 4 vacancies' formation energies by 0.01 eV on average (0.3% of their size, and 0.02 eV at most). The search can miss a lower path or form. Of 53 routes that a test searched again, twice as hard and with other potentials, 4 ended with a saddle or a resting form over 0.1 eV lower, and 2 with one that much higher, by up to 23% of the barrier. Binding energies are less sure in proportion. The denser mesh moved 7 of them by 0.03 eV on average (9% of their size, and 0.06 eV at most), and the larger cells moved 10 by 0.04 eV (10%, and 0.14 eV at most).", "doubts": ["Some of these results are doubtful; see the notes after them."], "host": {"name": "Mo₃Si", "structure": "Cr₃Si type (A15)", "space_group": "Pm-3n (223)", "r²SCAN lattice constants, Å": [4.884, 4.884, 4.884], "r²SCAN bulk modulus, GPa": 264, "supercell": "128 sites, at least 13.81 Å from their images", "formation energy, eV per atom": {"r²SCAN": -0.33, "PBEsol": -0.37, "RPBE": -0.31, "optB86b-vdW": -0.31}, "r²SCAN mean Bader charges, e": {"Mo": 0.21, "Si": -0.62}, "r²SCAN chemical potentials, in eV from the pure elements'": {"Mo-rich": {"Mo": 0.0, "Si": -1.32}, "Si-rich": {"Mo": -0.44, "Si": 0.0}}}, "values": {"migration barrier, eV": {"r²SCAN": 2.99, "PBEsol": 2.96, "RPBE": 2.74, "optB86b-vdW": 2.81}, "vacancy's formation energy, eV": {"against pure Mo": {"r²SCAN": 2.22, "PBEsol": 2.33, "RPBE": 2.03, "optB86b-vdW": 2.16}, "Mo-rich": {"r²SCAN": 2.22, "PBEsol": 2.33, "RPBE": 2.03, "optB86b-vdW": 2.16}, "Si-rich": {"r²SCAN": 1.78, "PBEsol": 1.83, "RPBE": 1.62, "optB86b-vdW": 1.75}}, "activation energy with equilibrium vacancies, eV": {"Mo-rich": {"r²SCAN": 4.43, "PBEsol": 4.51, "RPBE": 4.02, "optB86b-vdW": 4.2}, "Si-rich": {"r²SCAN": 3.99, "PBEsol": 4.02, "RPBE": 3.61, "optB86b-vdW": 3.79}}, "binding energy of the lowest pair, eV": {"r²SCAN": 0.78, "PBEsol": 0.78, "RPBE": 0.75, "optB86b-vdW": 0.77}, "activation energy at a fixed concentration of vacancies, eV": {"r²SCAN": 2.21, "PBEsol": 2.18, "RPBE": 1.99, "optB86b-vdW": 2.04}, "r²SCAN binding energy of a pair 4.57 Å apart, partly with the quicker settings, eV": 0.14, "the path's highest hop that moves the guest": {"in which": "the guest moves 3.01 Å", "its top over the lowest pair, eV": {"r²SCAN": 2.01, "PBEsol": 2.03, "RPBE": 1.83, "optB86b-vdW": 1.91}}, "directions": "That barrier is for travel along [0 1 0] or any equivalent. A vacancy that goes further than 4.6 Å from the guest wasn't tried, and might open more directions at that barrier.", "migration barrier in all three dimensions (an upper bound), eV": {"r²SCAN": 3.12, "PBEsol": 3.08, "RPBE": 2.86, "optB86b-vdW": 2.92}, "agreement": "r²SCAN, PBEsol, RPBE and optB86b-vdW put the migration barrier from 2.74 to 2.99 eV, a spread of 8% of r²SCAN's value."}, "rates": {"about": "Each is log₁₀ of a rate in s⁻¹, as ν exp(−E/kT) with that functional's energy. ν is 4 THz, the frequency in a sine-shaped well of the limiting hop's r²SCAN height, length and mass. That leaves out the entropy and the number of equivalent hops, which can add two or more decades, and an error of 0.1 eV is 0.75 decades at 400 °C.", "one pair's passages over the highest saddle": {"100 °C": {"r²SCAN": -27.8, "PBEsol": -27.4, "RPBE": -24.4, "optB86b-vdW": -25.3}, "400 °C": {"r²SCAN": -9.8, "PBEsol": -9.6, "RPBE": -7.9, "optB86b-vdW": -8.4}, "800 °C": {"r²SCAN": -1.4, "PBEsol": -1.3, "RPBE": -0.3, "optB86b-vdW": -0.6}}}, "the lowest form, in r²SCAN": {"form": "The guest is on a site of Mo, 0.28 Å from its centre. Empty site: Mo (2.2 Å from the guest).", "guest's nearest atoms' distances, Å": {"Si": [2.54, 2.54, 2.85, 2.85], "Mo": [2.62, 2.91, 2.91, 2.91, 2.91, 3.1, 3.1, 3.1, 3.1]}, "guest's Bader charge, e": -0.61, "guest's Bader volume, Å³": 17.9, "guest's moment, μB": 0.0, "relaxation volume, Å³": -7.6, "atoms around the guest (x y z from it, Å)": "Si -0.98 0.00 2.35; Si -0.98 0.00 -2.35; Mo 2.62 0.00 0.00; Si 1.49 -2.43 0.00; Si 1.49 2.43 0.00; Mo -0.94 2.47 1.22; Mo -0.94 2.47 -1.22; Mo -0.94 -2.47 -1.22; Mo -0.94 -2.47 1.22; Mo 1.49 1.22 2.43; Mo 1.49 -1.22 2.43; Mo 1.49 1.22 -2.43; Mo 1.49 -1.22 -2.43"}, "the highest saddle, in r²SCAN": {"on a hop in which": "an atom of Mo moves 3.04 Å", "that atom's nearest atoms' distances, Å": {"Si": [2.43, 2.43], "Mo": [2.47, 2.5, 2.96, 2.99], "Rh": [2.55]}, "guest's nearest atoms' distances, Å": {"Si": [2.47, 2.62, 2.97, 3.02], "Mo": [2.55, 2.57, 2.75, 2.85, 2.88, 3.01, 3.06, 3.12]}, "guest's Bader charge, e": -0.76, "guest's Bader volume, Å³": 17.2, "guest's moment, μB": 0.0, "relaxation volume, Å³": -3.4, "atoms around the guest (x y z from it, Å)": "Si -1.09 -0.23 2.21; Mo -1.90 -1.40 -0.97; Mo 2.56 -0.24 -0.16; Si 1.38 2.22 -0.15; Mo -1.06 2.29 1.08; Mo -1.07 2.26 -1.37; Mo 1.39 1.02 2.31; Si -0.99 -0.07 -2.80; Mo 1.38 -1.45 2.26; Si 1.36 -2.68 -0.17; Mo -1.04 -2.72 0.92; Mo 1.40 1.02 -2.59; Mo 1.35 -1.44 -2.55"}, "path": {"about": "Energies here are r²SCAN's with the quicker settings, over form A, which is the lowest with the final ones. These hops can be repeated without end, and each round advances the guest by 2.44 Å along [0 1 0] on average.", "forms": {"A": {"energy, eV": 0.0, "form": "The guest is on a site of Mo, 0.28 Å from its centre. Empty site: Mo (2.2 Å from the guest)."}, "B": {"energy, eV": 0.35, "form": "The guest is on a site of Mo, 0.03 Å from its centre. Empty site: Mo (3.0 Å from the guest)."}}, "hops": [{"from": "A", "to": "B", "in which": "an atom of Mo moves 3.04 Å", "top, eV": 2.93}, {"from": "B", "to": "B", "in which": "the guest moves 3.01 Å", "top, eV": 1.93}, {"from": "B", "to": "A", "in which": "an atom of Mo moves 3.04 Å", "top, eV": 2.93}]}, "notes_on_the_results": {"doubts": ["A host atom's hop limits the path, and atoms can take wrong sites well under its top. Cycles with two host atoms on wrong sites weren't tried, so the barrier is an upper bound."]}, "run_times": ["r²SCAN relaxation of the perfect supercell, in our DFT code (128 atoms): 153 s on 16 vCPUs (Intel Xeon).", "r²SCAN single points at the full cutoff, on the fine mesh with a search for lower electronic states, and on the coarse mesh, in our DFT code, 7 runs (127 to 128 atoms): 41 to 53 s each on one H100.", "single points in PBEsol, RPBE, optB86b-vdW, in our DFT code, 4 runs (127 to 128 atoms): 12 to 27 s each on one H100.", "relaxations of a reference crystal or molecule in each functional, in our DFT code, 8 runs (1 to 8 atoms): 5 to 21 s each on 8 vCPUs (AMD EPYC).", "a search for forms and paths with the learned potential PET-MAD-S 1.6, which only proposes structures (127 atoms): 716 s on 8 vCPUs (Intel Xeon).", "a stretch of the search for the lowest path, which is many r²SCAN relaxations and elastic bands, in our DFT code (127 atoms): 128 s on one H100.", "a search for single sites' forms with the learned potential PET-MAD-S 1.6, which only proposes structures, 2 runs (127 to 128 atoms): 148 to 691 s each on 4 vCPUs (AMD EPYC).", "r²SCAN relaxations of one site, in our DFT code, 2 runs (127 to 128 atoms): 131 to 398 s each on 8 vCPUs (AMD EPYC, AMD EPYC 9755)."]}